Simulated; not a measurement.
{"formula": "AlH2Cl3", "space_group": "Cmcm", "property": "effective masses", "method": {"name": "r²SCAN+rVV10 without spin–orbit coupling or phonons, as the bare bands' conductivity masses, averaged over each edge's carriers at 300 K", "program": "The DFT code and BoltzTraP2 26.3.1", "known_error": "We have no test on bands as narrow as its holes', whose masses depend strongly on the functional, and whose real carriers often hop as small polarons, while in our tests the electrons' masses of 12 semiconductors were 8% off HSE06's."}, "notes": ["A carrier's mass is the harmonic mean over directions.", "The distance to the next band is the least at one k-point, among the states within 0.1 eV of the edge.", "Coordinates of k are in the reciprocal axes of the conventional cell.", "The remaining notes are on the crystal's structure and ground state.", "The gap of a halide in r²SCAN+rVV10 is typically 25 to 35% too narrow, by our tests."], "caution": "The crystal's structure or ground state is in some doubt; see the notes after the results.", "structure": {"cell": {"a": 6.743, "b": 10.934, "c": 6.403}, "sites": [["Al", "4c", 0, 0.0555, 0.25], ["H", "8g", 0.0554, 0.7641, 0.25], ["Cl", "4c", 0, 0.2476, 0.25], ["Cl", "8e", 0.2285, 0, 0]], "relaxed_in": "r²SCAN+rVV10", "starting_structure": "a calculated one from the Alexandria database"}, "values": {"electron_mass_mₑ": 0.86, "electron_masses_by_direction_mₑ": {"along c": 0.5, "along a": 0.8, "along b": 4.1}, "electron_density_of_states_mass_mₑ": 1.6, "effective_density_of_conduction_states_at_300_K_per_cm3": 5.2e+19, "conduction_bottom_at": "near k = (0, 0.67, 0)", "distance_to_the_next_conduction_band_eV": 0.76, "hole_mass_mₑ": 3.7, "hole_masses_by_direction_mₑ": {"along b": 1.8, "along c": 5.9, "along a": 12}, "hole_density_of_states_mass_mₑ": 4.9, "effective_density_of_valence_states_at_300_K_per_cm3": 2.7e+20, "valence_top_at": "zone-boundary point k = (0, 1, 0)", "distance_to_the_next_valence_band_eV": 0.07}, "ground_state": {"method": "r²SCAN+rVV10", "program": "dft", "energy_above_hull_meV_per_atom": 54, "magnetic_order": "none"}, "notes_on_the_results": {"notes": ["The remaining notes are on the crystal's structure and ground state.", "The crystal's relaxation moved far from the starting structure."]}, "run_times": {"this_property": ["r²SCAN+rVV10 single point with band energies, 5 runs (12 atoms, 48 k-points): from 4 s (bands at 48 k-points) to 12 s (bands at 320 k-points) on 16 vCPUs (Intel Xeon), summing to 48 s.", "r²SCAN+rVV10 single point with band energies (12 atoms, 48 k-points, bands at 1 k-point): 8 s on 4 vCPUs (Intel Xeon).", "BoltzTraP2, band interpolation and Boltzmann transport (12 atoms, 5 bands, 548 irreducible k-points): 8 s on 4 vCPUs (AMD EPYC).", "Together these used 14 vCPU-minutes."]}}